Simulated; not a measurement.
{"formula": "CaBi4Cu3O12", "space_group": "Im-3", "property": "orbital make-up of the electronic states", "method": {"name": "r²SCAN+U (U = 3 eV on Cu), with Löwdin's projections of the states", "program": "our DFT code", "known_error": "In our tests on eleven compounds of Cr to Ni, VASP's U, which acts on other orbitals than our DFT code's, gave the d states 1 to 9 points more of the valence edge, in one made the lowest empty state another band's, and moved the d states' centre up by up to 0.4 eV and the anion's p down by up to 0.6 in the five where those were compared, while another choice of orbitals often changes a share by 10 to 60% of itself."}, "notes": ["Our DFT code projects the states on free atoms' orbitals, made orthogonal by Löwdin's method, and our own script averages over energy, so counts and shares are approximate.", "A shell's centre is the mean energy of the middle 80% of its filled states, over all its element's atoms, and its marks are the means around their 10% and 90% points. Its count includes its share of the bonds, so a formally empty shell has one too.", "What a shell has below the lowest energy that is counted, as in the 2s bands of N, O and F, is left out, so its count can be short.", "Energies are from the Fermi level, and states are counted down to −12 eV, or −17 for Bi 6s. A shell may have gaps between its marks, so its centre is a mean and needn't be a level. Weight in a distant band can pull a mark far out, and the centre too.", "The U lowers the filled states of the shell that it acts on and raises the empty ones, so these figures depend on its size.", "Densities of states are of both spins, and are converged to about 5%, except beside narrow peaks and in dips. Those at the Fermi level are averaged over about 0.1 eV, so beside a steep edge they take in its tail.", "The rest of the states lies in shells that aren't named, such as most elements' outer s, or in no orbital, as between the atoms. Most metals' empty p shells aren't projected on, so their neighbours' counts and shares take in part of that weight.", "The empty d shell of Ca is projected on for the shares, and not for the counts.", "The d shell of Ca is wide enough to take in part of the neighbours' states, so its weight at the Fermi level can be too high.", "These states are calculated without spin–orbit coupling, which would split Bi 6p.", "The remaining notes are on the crystal's structure and ground state.", "r²SCAN+U can choose the wrong magnetic order, or give one to a crystal that really has none."], "caution": "The crystal's structure or ground state is in some doubt; see the notes after the results.", "values": {"filled_shells": {"Bi 6s": {"electrons_per_atom": 1.4, "centre_eV": -9.14, "lower_mark_eV": -11.2, "upper_mark_eV": -1.0}, "Bi 6p": {"electrons_per_atom": 1.2, "centre_eV": -5.28, "lower_mark_eV": -6.7, "upper_mark_eV": -3.0}, "Cu 3d": {"electrons_per_atom": 9.2, "centre_eV": -4.38, "lower_mark_eV": -6.2, "upper_mark_eV": -2.7}, "O 2p": {"electrons_per_atom": 5.0, "centre_eV": -3.75, "lower_mark_eV": -6.7, "upper_mark_eV": -1.8}}, "states_at_the_fermi_level_per_eV_per_atom": 0.13, "mean_states_per_eV_per_atom_in_ranges_from_the_fermi_level": {"−1.5 to 0 eV": 0.2, "−0.3 to 0 eV": 0.16, "0 to 0.3 eV": 0.17, "0 to 1.5 eV": 0.21}, "shares_at_the_fermi_level_percent": {"O 2p": 57, "Bi 6s": 22, "Cu 3d": 11, "Bi 6p": 4, "the rest": 6}, "states_at_the_fermi_level_per_eV_per_atom_of_its_element": {"Ca 3d": 0.004, "Bi 6s": 0.14, "Bi 6p": 0.026, "Cu 3d": 0.097, "O 2p": 0.12}}, "structure": {"cell": {"a": 8.085}, "sites": [["Ca", "2a", 0, 0, 0], ["Bi", "8c", 0.25, 0.25, 0.25], ["Cu", "6b", 0, 0.5, 0.5], ["O", "24g", 0, 0.1591, 0.3146]], "relaxed_in": "r²SCAN+U (U = 3 eV on Cu)", "starting_structure": "a calculated one from the Alexandria database"}, "ground_state": {"method": "r²SCAN+U", "program": "our DFT code", "energy_above_hull_meV_per_atom": 100, "magnetic_order": "antiferromagnetic"}, "notes_on_the_results": {"notes": ["Within 1.5 eV of the Fermi level the density of states, per eV and atom and averaged over about 0.1 eV, is highest (0.63) at −1.45 eV. It stays above half of that from −1.58 to −1.32 eV, which reaches beyond those 1.5 eV. Within 1.5 eV of the Fermi level it is lowest (0.079) at +0.90 eV.", "The remaining notes are on the crystal's structure and ground state.", "The electrons with a U may settle in several states, and this is the lowest that a search found in this cell.", "The crystal comes out as a metal with its U, which suits insulators: a U favours moments, and an order of charges or orbitals that would open a gap can be missed."]}, "run_times": {"this_property": ["Our DFT code, r²SCAN+U single point with density of states, 2 runs (40 atoms, 5×5×5 k-mesh, 8×8×8 k-mesh for the density of states, spin-polarised): 2.1 to 2.8 min each on 16 vCPUs (Intel Xeon).", "Of these, the runs added for the analysis of the shells (methods run: r²SCAN+U) used 44 vCPU-minutes.", "Of these, the runs added for the analysis of the Fermi level (methods run: r²SCAN+U) used 33 vCPU-minutes.", "A calculation may also rest on runs that weren't added for it."]}}